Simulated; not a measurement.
{"material": "amorphous SiO₂/largely crystalline HfO₂ with an oxide layer of 75% Ag and 25% B", "family": "dipole layers between amorphous silica and largely crystalline hafnia", "design": {"dopant": "B", "codopant": "Ag", "share": 75}, "added_cations_1e14_per_cm2": {"Ag": 5.44, "B": 1.81}, "method": "Learned potentials made this structure. NEP89 quenched the two films, and PET-MAD relaxed them, and then, with every mass set to 25 u, melted the middle of the stack at 5000 K, held it at 3200 K for 4.5 ps, cooled it to 1400 K in 9 ps and then to 100 K, and relaxed it. r²SCAN at 500 eV (PAW, Γ point, dipole correction) then relaxed it for up to 12 steps, towards 0.12 eV/Å. Atoms tagged 0 stayed where the potentials put them, and those tagged 2 moved as one body. The undoped stacks' and crystalline oxides' values were calculated beforehand in the DFT code, with the same PAW files. A threshold shift is the vacuum step of a blank, which is the same stack with a layer of HfO₂, less this stack's.", "check_against_measurements": "This method missed its check: for six elements, differences between mean shifts were 0.32 V off, where 0.25 was allowed and predicting no change gives 0.44. That supports a large change's direction, and not its size. The other quantities are unchecked. No measured shift was compared for Ag. No measured shift was compared for B.", "limits": "There is no silicon channel, gate metal or fixed charge, and the layer was put at the interface by hand. The potentials have no explicit long-range electrostatics. PET-MAD's energies favour large dipoles more than r²SCAN's do, so it probably exaggerates differences between layers. The slab's free faces can set its gap. The melt's height is fixed by an assumed volume for each oxide, which the added thickness mostly repeats.", "note": "This is one small glass. Its step scatters from glass to glass by 0.6 to 1.2 V, depending on the layer, so only the mean of many is a prediction. A state's shares are as the DFT code divides it among the atoms, and another division would give other shares.", "zero_of_the_shifts": "The blank only adds HfO₂ to HfO₂, which should shift nothing, yet its vacuum step lies 0.26 ± 0.05 V from that of the stack with no layer, for an unknown cause. So the zero of these shifts is unsure by about that much, and those from the blank were mostly more negative than the measured ones.", "threshold_shift_of_all_cells_V": {"mean": -0.777, "standard_error": 0.094, "cells": 124, "mean_from_the_stack_with_no_layer": -0.51}, "r2SCAN": {"vacuum_step_hafnia_less_silica_eV": -1.336, "slab_gap_eV": 2.299, "highest_filled_state_shares": {"Si": 0.01, "O": 0.37, "Hf": 0.02, "B": 0.0, "Ag": 0.61}, "lowest_empty_state_shares": {"Si": 0.02, "O": 0.41, "Hf": 0.05, "B": 0.01, "Ag": 0.51}, "threshold_shift_V": 0.375, "largest_force_left_eV_per_angstrom": 0.112, "dopants": {"Ag": {"effective_coordination_number": 2.92, "oxygen_bond_angstrom": 2.247, "share_of_its_oxygens_on_Si": 0.4, "share_of_its_oxygens_on_Hf": 0.67}, "B": {"effective_coordination_number": 3.0, "oxygen_bond_angstrom": 1.38, "share_of_its_oxygens_on_Si": 0.17, "share_of_its_oxygens_on_Hf": 0.83}}, "Si_O_Si_bridges": 46, "oxygens_on_one_Si": 4, "O_O_bonds": 0}, "structure_from_the_learned_potentials": {"cell_angstrom": [10.5, 10.5, 28.0], "elements": "Si O Si O O Si Si O Si O O O O Si O Si O O O O Si O Si O O Si Si Si O O O O Si O O Si O O O Si O O O Si O Si O O O O O O O Si Si O O O O O O O Si Si Si O Si O O Si O O Hf Hf Hf Hf Hf O O O Hf Hf O Hf Hf O O O O O O Hf O O O O O O Hf Hf O Hf O O O O O O Hf O O O Hf O Hf O Hf Hf O O O O O Hf O Hf O O O O O Hf Hf O Hf Hf O O O O O O O O O B O Ag Ag O O Ag O B Ag Ag O Ag", "tags": "11110010100100000000010111100001010100101010001010110011000111111111001122212222211122112112121211111212111212122212112122121212122112212111212211111111111111", "positions_angstrom": [[7.146, 4.792, 8.903], [2.791, 0.803, 15.322], [0.53, 1.906, 10.976], [3.824, 7.492, 11.722], [0.617, 8.298, 5.523], [5.634, 7.336, 8.204], [5.661, 4.779, 11.431], [6.863, 6.361, 8.653], [10.108, 9.508, 11.631], [8.092, 10.269, 7.599], [0.619, 5.64, 5.659], [5.054, 7.952, 9.55], [3.835, 1.949, 5.033], [0.667, 4.243, 6.489], [4.625, 6.351, 7.378], [8.202, 0.136, 6.005], [4.425, 3.103, 7.274], [7.179, 9.641, 5.193], [0.771, 4.534, 8.087], [8.822, 2.155, 8.234], [4.677, 1.736, 8.113], [5.925, 4.272, 9.874], [8.435, 2.931, 6.867], [2.388, 10.262, 9.784], [6.161, 6.39, 11.511], [3.007, 6.103, 11.411], [3.226, 0.953, 10.605], [1.352, 7.004, 6.119], [7.817, 1.752, 5.882], [5.42, 7.312, 5.031], [9.778, 3.491, 6.167], [10.453, 9.267, 10.071], [3.579, 0.453, 5.676], [0.045, 6.001, 9.986], [2.006, 3.444, 6.056], [5.329, 7.775, 11.136], [9.753, 10.49, 5.524], [1.272, 7.04, 7.752], [4.042, 4.878, 11.692], [5.799, 8.831, 5.598], [4.28, 0.371, 11.603], [2.869, 7.014, 5.57], [2.102, 1.957, 11.322], [7.788, 0.97, 8.648], [6.238, 1.427, 8.437], [0.658, 9.84, 6.021], [8.404, 4.622, 9.928], [2.009, 0.063, 5.466], [0.303, 8.301, 12.48], [0.725, 9.852, 7.63], [7.784, 0.396, 10.164], [6.17, 9.052, 11.616], [3.978, 0.544, 7.254], [3.627, 3.347, 5.878], [0.303, 6.71, 12.879], [0.337, 1.274, 9.491], [5.976, 8.555, 7.191], [4.214, 4.76, 5.28], [7.401, 4.099, 7.39], [1.726, 6.077, 12.418], [0.028, 0.602, 11.975], [3.886, 1.91, 9.483], [9.721, 4.869, 10.809], [1.222, 5.891, 8.899], [7.24, 10.293, 11.598], [6.429, 3.955, 12.576], [0.894, 10.265, 9.17], [9.611, 5.731, 12.236], [4.566, 9.791, 5.115], [4.319, 6.324, 5.775], [8.566, 9.408, 12.086], [2.55, 5.951, 9.839], [6.803, 4.364, 21.437], [9.391, 2.611, 22.535], [4.14, 9.614, 22.528], [7.666, 4.154, 17.395], [9.393, 9.611, 22.533], [8.244, 0.865, 22.961], [5.394, 6.112, 20.952], [2.672, 6.113, 21.148], [1.557, 4.364, 21.439], [5.357, 6.237, 18.728], [4.358, 6.794, 17.015], [5.111, 2.719, 18.91], [9.39, 6.11, 22.535], [5.434, 4.367, 22.912], [9.29, 7.818, 18.984], [6.355, 2.603, 17.389], [0.184, 7.866, 22.901], [7.041, 6.152, 17.419], [1.954, 5.896, 17.808], [1.557, 7.865, 21.432], [9.243, 2.828, 13.648], [8.242, 4.364, 22.963], [3.658, 1.71, 18.283], [0.183, 4.36, 22.909], [8.478, 7.585, 15.277], [9.176, 0.866, 19.04], [2.78, 7.922, 17.793], [2.34, 0.726, 17.195], [1.229, 0.802, 19.254], [6.806, 7.859, 21.433], [3.826, 4.578, 18.709], [2.67, 2.616, 21.152], [6.301, 0.847, 19.231], [1.013, 2.299, 17.12], [1.313, 9.398, 17.287], [0.145, 2.606, 20.953], [10.377, 2.511, 18.749], [7.924, 6.11, 21.141], [6.597, 7.883, 19.242], [5.391, 2.622, 20.952], [6.807, 0.864, 21.434], [2.67, 9.615, 21.14], [10.426, 9.657, 18.799], [5.433, 0.866, 22.9], [7.729, 0.847, 17.405], [5.318, 9.512, 18.841], [8.244, 7.857, 22.961], [7.231, 4.166, 15.377], [7.919, 2.616, 21.147], [2.993, 7.868, 22.958], [9.115, 9.72, 17.176], [4.14, 2.616, 22.538], [1.315, 7.874, 19.313], [1.554, 0.864, 21.434], [0.092, 6.63, 14.495], [2.993, 0.862, 22.959], [9.373, 4.515, 18.696], [0.142, 9.615, 20.948], [5.434, 7.864, 22.904], [8.006, 7.978, 17.418], [7.423, 2.543, 13.923], [2.993, 4.367, 22.969], [4.142, 6.115, 22.537], [0.026, 6.166, 18.772], [5.393, 9.61, 20.945], [4.054, 7.807, 19.314], [8.914, 2.566, 17.253], [6.445, 4.421, 19.221], [0.149, 6.109, 20.954], [7.498, 1.141, 15.42], [0.184, 0.859, 22.907], [7.916, 9.611, 21.151], [1.462, 4.25, 19.293], [2.484, 4.859, 18.559], [6.978, 0.953, 12.652], [7.593, 5.842, 13.711], [1.197, 0.772, 13.904], [6.616, 9.508, 17.288], [9.901, 6.615, 16.806], [3.902, 0.509, 13.602], [3.814, 9.676, 17.567], [9.684, 6.943, 15.487], [8.26, 9.767, 14.525], [10.448, 2.713, 15.311], [10.391, 3.395, 11.064], [5.417, 5.478, 15.594]]}, "structure_after_r2SCAN": {"cell_angstrom": [10.5, 10.5, 28.0], "elements": "Si O Si O O Si Si O Si O O O O Si O Si O O O O Si O Si O O Si Si Si O O O O Si O O Si O O O Si O O O Si O Si O O O O O O O Si Si O O O O O O O Si Si Si O Si O O Si O O Hf Hf Hf Hf Hf O O O Hf Hf O Hf Hf O O O O O O Hf O O O O O O Hf Hf O Hf O O O O O O Hf O O O Hf O Hf O Hf Hf O O O O O Hf O Hf O O O O O Hf Hf O Hf Hf O O O O O O O O O B O Ag Ag O O Ag O B Ag Ag O Ag", "tags": "11110010100100000000010111100001010100101010001010110011000111111111001122212222211122112112121211111212111212122212112122121212122112212111212211111111111111", "positions_angstrom": [[7.119, 4.784, 8.887], [2.712, 0.783, 15.205], [0.519, 1.89, 10.94], [3.779, 7.458, 11.715], [0.617, 8.298, 5.523], [5.634, 7.336, 8.204], [5.588, 4.74, 11.361], [6.863, 6.361, 8.653], [10.071, 9.471, 11.569], [8.092, 10.269, 7.599], [0.619, 5.64, 5.659], [5.011, 7.939, 9.534], [3.835, 1.949, 5.033], [0.667, 4.243, 6.489], [4.625, 6.351, 7.378], [8.202, 0.136, 6.005], [4.425, 3.103, 7.274], [7.179, 9.641, 5.193], [0.771, 4.534, 8.087], [8.822, 2.155, 8.234], [4.677, 1.736, 8.113], [5.868, 4.261, 9.805], [8.435, 2.931, 6.867], [2.383, 10.238, 9.772], [6.095, 6.344, 11.464], [2.958, 6.072, 11.397], [3.218, 0.93, 10.578], [1.352, 7.004, 6.119], [7.817, 1.752, 5.882], [5.42, 7.312, 5.031], [9.778, 3.491, 6.167], [10.436, 9.24, 10.019], [3.579, 0.453, 5.676], [-0.009, 6.009, 9.949], [2.006, 3.444, 6.056], [5.275, 7.743, 11.115], [9.753, 10.49, 5.524], [1.272, 7.04, 7.752], [3.978, 4.835, 11.657], [5.799, 8.831, 5.598], [4.304, 0.348, 11.539], [2.869, 7.014, 5.57], [2.086, 1.909, 11.316], [7.788, 0.97, 8.648], [6.238, 1.427, 8.437], [0.658, 9.84, 6.021], [8.361, 4.583, 9.919], [2.009, 0.063, 5.466], [0.274, 8.265, 12.413], [0.725, 9.852, 7.63], [7.791, 0.347, 10.133], [6.145, 8.997, 11.591], [3.978, 0.544, 7.254], [3.627, 3.347, 5.878], [0.247, 6.676, 12.815], [0.343, 1.264, 9.454], [5.976, 8.555, 7.191], [4.214, 4.76, 5.28], [7.401, 4.099, 7.39], [1.679, 6.034, 12.401], [-0.023, 0.571, 11.906], [3.864, 1.911, 9.47], [9.695, 4.846, 10.766], [1.194, 5.893, 8.891], [7.206, 10.24, 11.543], [6.355, 3.893, 12.477], [0.892, 10.251, 9.16], [9.559, 5.704, 12.182], [4.566, 9.791, 5.115], [4.319, 6.324, 5.775], [8.534, 9.352, 12.022], [2.512, 5.949, 9.831], [6.612, 4.25, 21.226], [9.199, 2.497, 22.324], [3.949, 9.499, 22.317], [7.509, 4.059, 17.216], [9.201, 9.497, 22.322], [8.052, 0.75, 22.75], [5.203, 5.998, 20.741], [2.481, 5.999, 20.937], [1.365, 4.25, 21.228], [5.166, 6.127, 18.511], [4.182, 6.682, 16.8], [4.948, 2.619, 18.704], [9.198, 5.996, 22.324], [5.243, 4.253, 22.701], [9.109, 7.707, 18.798], [6.189, 2.507, 17.186], [-0.008, 7.752, 22.69], [6.843, 6.055, 17.215], [1.776, 5.781, 17.597], [1.365, 7.75, 21.22], [9.162, 2.834, 13.453], [8.051, 4.25, 22.752], [3.52, 1.539, 18.164], [-0.008, 4.245, 22.698], [8.331, 7.495, 15.101], [9.023, 0.748, 18.83], [2.605, 7.81, 17.577], [2.184, 0.621, 17.043], [1.06, 0.682, 19.048], [6.614, 7.745, 21.222], [3.648, 4.452, 18.477], [2.478, 2.502, 20.94], [6.149, 0.743, 19.033], [0.893, 2.232, 16.95], [1.131, 9.295, 17.065], [-0.046, 2.492, 20.742], [10.216, 2.415, 18.548], [7.733, 5.996, 20.93], [6.411, 7.788, 19.032], [5.2, 2.508, 20.741], [6.616, 0.75, 21.222], [2.478, 9.5, 20.929], [10.253, 9.536, 18.584], [5.241, 0.751, 22.689], [7.574, 0.754, 17.229], [5.137, 9.424, 18.626], [8.052, 7.743, 22.75], [7.122, 4.106, 15.222], [7.728, 2.502, 20.936], [2.802, 7.754, 22.747], [8.937, 9.591, 16.978], [3.949, 2.501, 22.327], [1.14, 7.768, 19.098], [1.363, 0.75, 21.223], [0.011, 6.606, 14.419], [2.802, 0.748, 22.748], [9.203, 4.412, 18.541], [-0.049, 9.501, 20.737], [5.243, 7.75, 22.693], [7.806, 7.872, 17.253], [7.359, 2.507, 13.792], [2.801, 4.253, 22.758], [3.95, 6.0, 22.326], [-0.151, 6.053, 18.579], [5.201, 9.496, 20.734], [3.876, 7.691, 19.095], [8.757, 2.475, 17.09], [6.27, 4.324, 19.026], [-0.042, 5.995, 20.743], [7.412, 1.083, 15.262], [-0.008, 0.745, 22.696], [7.725, 9.497, 20.94], [1.296, 4.137, 19.088], [2.308, 4.741, 18.335], [6.928, 0.92, 12.556], [7.463, 5.874, 13.587], [1.12, 0.655, 13.806], [6.431, 9.414, 17.085], [9.676, 6.459, 16.652], [3.866, 0.495, 13.524], [3.628, 9.556, 17.369], [9.525, 6.851, 15.347], [8.298, 9.74, 14.408], [10.385, 2.708, 15.118], [10.417, 3.394, 10.992], [5.225, 5.384, 15.342]]}, "run_times": ["melt and quench of 2 cells with the learned potential PET-MAD, 64 runs (158 atoms): 3,214 to 6,331 s each on 4 vCPUs (AMD EPYC, Intel Xeon).", "r²SCAN relaxation, 126 runs (158 atoms): 135 to 856 s each on 16 vCPUs (AMD EPYC, Intel Xeon).", "HSE06 single point, 4 runs (158 atoms): 378 to 540 s each on 16 vCPUs (AMD EPYC)."]}